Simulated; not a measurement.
{"formula": "ZrMo2O8", "space_group": "C2/m", "property": "point defect", "of": {"defect": "C on O's site", "site": ["O", "8j", 0.107, 0.2446, 0.8243]}, "method": {"name": "r²SCAN+rVV10 supercell at one k-point, searched from several starting structures in PBEsol, relaxed in VASP, given its energies by single points in our DFT code, corrected for its size, and set against HSE06's band edges, with VASP's changes of energy in a larger supercell of 132 atoms", "program": "VASP 6.6.1 for the supercells' structures, with our DFT code for their energies, our DFT code for the band edges and the permittivity, and pydefect 0.10.1 for the correction", "known_error": "Twenty-four acceptors' levels were 0.26 eV from measured ones on average, and mostly too deep; formation energies were 0.5 eV off for Schottky and Frenkel pairs, nearly all in halides, and a like calculation of neutral oxygen vacancies was 0.8 eV off; those tests had no larger supercell, with which 21 acceptors' error fell from 0.22 to 0.16 eV. All those tests but the oxygen vacancies' had VASP's energies for the supercells, and not our DFT code's. The cells weren't relaxed again in our DFT code, which would usually change the energies only slightly."}, "notes": ["The remaining notes are on the crystal's structure and ground state.", "In a wide-gap oxide of Ti, V, Nb, Ta, Mo or W, the gap in r²SCAN+rVV10 is typically 0 to 15% below the measured edge of absorption, by our tests."], "caution": "Some of these results are doubtful; see the notes after them.", "values": {"host_band_gap_eV": 4.29, "stable_charges": null, "transition_levels": [{"charges": "+4/+2", "above_valence_band_eV": null, "below_conduction_band_eV": null}, {"charges": "+2/+1", "above_valence_band_eV": null, "below_conduction_band_eV": null}, {"charges": "+1/0", "above_valence_band_eV": 2.88, "below_conduction_band_eV": 1.41}], "formation_energy_with_fermi_level_at_valence_band_top_eV": {"+4": -5.65, "+3": -2.17, "+2": null, "+1": 2.81, "0": 5.7}, "formation_energy_with_fermi_level_in_mid_gap_eV": null, "growth_for_these_energies": {"favours_the_defect": "most", "chemical_potentials_from_elements_at_0_K_eV": {"C": null, "O": null}, "in_equilibrium_with": null}, "unpaired_electrons": {"+4": 0, "+2": 0, "+1": 1, "0": 0}}, "structure": {"cell": {"a": 9.713, "b": 6.024, "c": 5.383, "beta": 94.35}, "sites": [["Zr", "2a", 0, 0, 0], ["Mo", "4i", 0.3452, 0, 0.3172], ["O", "4i", 0.1612, 0, 0.284], ["O", "4i", 0.3882, 0, 0.6325], ["O", "8j", 0.107, 0.2446, 0.8243]], "relaxed_in": "r²SCAN+rVV10", "starting_structure": "a calculated one from the Materials Project"}, "ground_state": {"method": "r²SCAN+rVV10", "program": "our DFT code", "energy_above_hull_meV_per_atom": 26, "magnetic_order": "none"}, "notes_on_the_results": {"notes": ["Charges from +4 to −2 were calculated, in a supercell of 66 atoms whose images lie 9.7 Å apart. There, at one mean-value k-point, away from Γ, VASP relaxed 130 defect structures with PBEsol, and then, with r²SCAN+rVV10, the best at each charge that the defect held. A relaxation stops, often at its first step in the second functional, once it is predicted to gain under 4 meV more in the first or 8 meV in the second, and that gain is counted. One that runs out of steps may have up to 50 meV left. The size correction (after Kumagai and Oba) uses a static permittivity of 10 to 24 by axis. Each of three sites of O had its own search through the charges. The numbers here are for the site O3, on which the defect costs least in r²SCAN+rVV10, to within 0.05 eV, at a charge of 0.", "Aligned by the mean electrostatic potential, HSE06's valence-band top lies 0.64 eV below r²SCAN+rVV10's, and its conduction-band bottom 0.34 eV above r²SCAN+rVV10's, whose gap is 3.30 eV with the supercell's settings. Unless it is said below, a deep level stays put while those edges move, so its depth changes by that edge's shift.", "The formation energies and levels are from single points in our DFT code with r²SCAN+rVV10, at the same k-point, on the structures that VASP relaxed: the perfect cell's and the defect's at charges of +4, +3, +2, +1, 0, −1 and −2. The elements' energies are our DFT code's too, as the chemical potentials are. The structures, the spins, the orbitals that decide which states count, the changes in the larger supercell and the relaxation that follows a capture are VASP's. So are r²SCAN's own gap and band edges above. Any other structure's energy is VASP's, plus the two codes' difference at the nearest of those charges.", "With r²SCAN+rVV10, VASP also relaxed the states that are stable or nearly so in a larger supercell, of 132 atoms whose images lie 12.3 Å apart, and corrected them likewise. That changed their energies by +0.31 eV at +4, +0.30 eV at +3, +0.16 eV at +2, +0.01 eV at +1, −0.09 eV at 0, 0.00 eV at −1 and +0.05 eV at −2. The results include those changes, while the structures, the relaxation that follows a capture and any other state's energy are the first cell's. Counting from the valence-band top, the first cell alone gave (+4/+1) at 2.92 eV; (+1/0) at 2.99 eV; (0/−2) at 3.90 eV. Not all of that is settled. A still larger cell might move (+1/0) and the formation energy by up to as much again, either way.", "At a charge of −2, it has 1 Mo at 1.76 Å and 1 Zr at 2.12 Å, where O had 1 Mo at 1.79 Å and 1 Zr at 2.07 Å. At a charge of 0, it has 1 O at 1.26 Å and 1 Mo at 1.78 Å, where O had 1 Mo at 1.79 Å and 1 Zr at 2.07 Å (of which 1 Zr is now 2.99 Å away), and lies 2.0 Å off the site, and one O atom has moved 2.5 Å towards the defect's site. At a charge of +1, with one unpaired electron and 82% of the atoms' spin on one C, one Mo and two O, it has 1 O at 1.23 Å and 1 Mo at 1.83 Å, where O had 1 Mo at 1.79 Å and 1 Zr at 2.07 Å (of which 1 Zr is now 3.47 Å away), and lies 2.2 Å off the site, and one O atom has moved 2.7 Å towards the defect's site. At a charge of +4, it has 2 O at 1.23 to 1.38 Å, where O had 1 Mo at 1.79 Å and 1 Zr at 2.07 Å (of which 1 Zr is now 3.26 Å away and 1 Mo is now 2.22 Å away), and lies 1.1 Å off the site, and one O atom has moved 2.5 Å towards the defect's site.", "These energies put the crystal 20 meV per atom above its competing phases of other formulas, which is within the functional's error, so it is taken as level with them, which narrows the chemical potentials' range or fixes them.", "The following capture's numbers are only for information, and aren't settled, since the energy of one of its two charges isn't. At a charge of +1 the defect can capture a hole from the valence-band top, which frees 2.66 eV. The atoms then move, by 3.8 amu^½ Å in mass-weighted distance, and give 1.12 eV to phonons, so the emission peaks at 1.54 eV. Of that relaxation, 0.28 eV is the correction for the cell's size, mostly for the ions' polarisation beyond it. The motion and its forces are only those within the cell. By the forces that set off that motion, the phonons' mean energy is 92 meV, and so the Huang–Rhys factor is 12. That makes the band 0.76 eV wide at half its height in the cold, and 0.78 eV at 300 K. The two states' parabolas cross 0.53 eV up, which is the classical barrier to capture without light. Any error in HSE06's gap passes into these energies. This capture is at the level (+2/+1), 2.66 eV above the valence-band top and 1.63 eV below the conduction-band bottom. That isn't among the levels above, since the state at a charge of +2 misses being stable by 0.16 eV where it comes nearest. In that state, it has 1 O at 1.19 Å and 1 Mo at 1.89 Å, where O had 1 Mo at 1.79 Å and 1 Zr at 2.07 Å (of which 1 Zr is now 3.54 Å away), and lies 2.2 Å off the site, and one O atom has moved 2.9 Å towards the defect's site.", "At a charge of +4 at least one starting structure didn't settle, or rearranged the whole cell, and is left out.", "The levels on the other sites are only for information, and are from r²SCAN+rVV10's energies in the first supercell, counted from HSE06's valence-band top. On O2 it costs 0.65 eV less in mid-gap, and has (+4/+3) at 3.09 eV; (+3/0) at 3.19 eV; (0/−2) at 3.41 eV. On O1 it costs 0.80 eV less in mid-gap, and has (+4/+2) unsettled at 3.27 eV; (+2/+1) at 3.28 eV; (+1/−2) at 3.43 eV. So a lower state on another site may have been missed.", "At a charge of −2, but for the move of the conduction-band bottom to HSE06's, electrons are bound hardly more deeply than in the perfect crystal, if at all, and may lie on the host. So that charge isn't counted. The closed shell at a charge of +2 came out unstable beside a stable open one, from whose structure it wasn't started. So a lower form or spin of it may have been missed, and its energy and levels aren't settled. That charge may be the lowest in mid-gap, so the energy there isn't settled. Whether a charge more negative than 0 is stable isn't known, since that turns on an energy that this method can't give.", "These numbers aren't settled, and are only for information. The charges that came out stable are +4, +1, 0 and −2. With the Fermi level at the valence-band top, the formation energy came out at 0.15 eV at a charge of +2, 10.24 eV at −1 and 13.64 eV at −2. Counted from the valence-band top, the runs put the level (+4/+1) at 2.82 eV and the level (0/−2) at 3.97 eV. In mid-gap the formation energy came out at 2.92 eV.", "O₂ is taken as no richer than at 1000 K and 1 bar, and all else is at 0 K. With the Fermi level less than 1.41 eV above the valence-band top its energy is below zero, so it would form until it had pushed the Fermi level back.", "No charge more positive than +4 was calculated, though it may reach one, so a level may be missing, and the formation energy too high. At a charge of 0 and +1 it has moved so far that it is really an interstitial beside a vacancy. Only the nearest neighbours are listed, so longer bonds may be left out. An element's sites are numbered in the order in which the structure lists them. In such a compound of Mo, HSE06's gap may be too wide as well as too narrow, and the levels' depths err with it. The edges' error also passes into the formation energies of charged states, and of those with a shallow or localised carrier.", "A further or more stable competing phase may rule out the chemical potentials that this study found for its formation energies, so those potentials aren't given. That would shift all its formation energies alike, by up to some tenths of an eV. The transition levels don't depend on the chemical potentials.", "The remaining notes are on the crystal's structure and ground state.", "The crystal's relaxation moved far from the starting structure.", "The crystal lies 26 meV per atom above another structure of this formula, a measured one (COD 1540280) in space group C2/c."]}, "run_times": {"this_property": ["Our DFT code, r²SCAN single point, 2 runs (11 atoms): 8 s (72 k-points) and 14 s (240 k-points) on 4 vCPUs (AMD EPYC).", "Our DFT code, r²SCAN single point with band energies (11 atoms, 72 k-points, bands at 123 k-points): 7 s on 16 vCPUs (AMD EPYC).", "Our DFT code, r²SCAN single point with band energies, 2 runs (11 atoms): 8 s (135 k-points, bands at 4 k-points) and 9 s (72 k-points, bands at 19 k-points) on 4 vCPUs (AMD EPYC).", "Our DFT code, HSE06 single point with band energies (11 atoms, 36 k-points, bands at 5 k-points): 49 s on 16 vCPUs (AMD EPYC).", "Our DFT code, r²SCAN DFPT Γ-point phonons, permittivity and Born charges with their ground state (11 atoms, 72 k-points, further k-points of its own for the field's response): 19 s on 16 vCPUs (AMD EPYC).", "pydefect, finite-size charge corrections, 126 runs: 2 to 4 s each on 4 vCPUs, summing to 5.2 min.", "Our DFT code, r²SCAN+rVV10 single point, 8 runs (66 atoms, 1 k-point): from 12 s to 57 s (spin-polarised, charged cell) on 4 vCPUs (Intel Xeon), summing to 3.3 min.", "Our DFT code, r²SCAN+rVV10 single point with band energies (11 atoms, 135 k-points, bands at 4 k-points): 9 s on 4 vCPUs (Intel Xeon).", "Its runs, timed or not, include those on the perfect crystal, and any on an element, but not those behind its hull of competing phases."]}}